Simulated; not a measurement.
{"formula": "FrPaB2O6", "space_group": "Pmn2_1", "property": "relaxed structure and formation energy", "method": {"name": "r²SCAN", "program": "dft", "known_error": "On compounds of Pa to Cm in our tests, with or without rVV10, it missed over 50 measured formation enthalpies by 0.07 to 0.08 eV per atom and 147 volumes by 2.2% on average."}, "notes": ["The values with spin–orbit coupling rest on a further run, with no atom moved. All the others leave it out. With Pa to Cm we haven't tested the coupling's effect on the formation energy against measurement, and it can differ much between functionals and between programs.", "The hull is built from a list of measured and predicted phases of these elements, in the same method. Most of those were relaxed by a learned potential and then loosely by DFT, which in a few left the potential's cell as it was.", "A label such as O1 counts that element's sites, in the structure's order.", "Our list of phases has no other structure of this formula, so none was compared.", "Nearly all the compounds of Fr from which the hull is built are copies of like elements' compounds, so a missing competing phase is likelier than usual.", "Few compounds of Pa have been made, so a missing competing phase is likelier than usual.", "Francium and protactinium have no stable isotopes, so this crystal is radioactive.", "Where empty 5f levels set the gap, that in r²SCAN can be far narrower than a hybrid functional's, and we haven't tested it against measurement.", "With spin–orbit coupling a gap in r²SCAN is usually too narrow, so it needn't be nearer the real one than the gap without."], "structure": {"cell": {"a": 7.879, "b": 4.225, "c": 10.519}, "sites": [["Fr", "2a", 0, 0.0409, 0], ["Pa", "2a", 0, 0.4215, 0.3987], ["B", "4b", 0.1601, 0.5146, 0.6847], ["O", "2a", 0, 0.5333, 0.7421], ["O", "2a", 0, 0.9211, 0.398], ["O", "4b", 0.1806, 0.4338, 0.5605], ["O", "4b", 0.2048, 0.4151, 0.2596]], "relaxed_in": "r²SCAN", "before_relaxation": {"source": "a guess, made by putting other elements into a known structure and scaling its cell", "space_group": "Pmn2_1", "cell": {"a": 8.036, "b": 4.176, "c": 10.468}, "sites": [["Fr", "2a", 0, 0.0656, 0], ["Pa", "2a", 0, 0.4074, 0.3941], ["B", "4b", 0.1644, 0.5102, 0.6815], ["O", "2a", 0, 0.532, 0.7474], ["O", "2a", 0, 0.9313, 0.3938], ["O", "4b", 0.1799, 0.442, 0.5467], ["O", "4b", 0.1896, 0.4352, 0.2586]]}}, "values": {"formation_energy_eV_per_atom": -2.987, "energy_above_hull_meV_per_atom": 0, "band_gap_eV": 3.6, "gap_is_direct": false, "least_direct_gap_eV": 3.7, "density_g_per_cm3": 5.42, "volume_Å3_per_atom": 17.51, "magnetic_order": "none", "formation_energy_with_spin_orbit_eV_per_atom": -2.998, "band_gap_with_spin_orbit_eV": 3.24, "least_direct_gap_with_spin_orbit_eV": 3.41, "dimensions_of_bonding": 3, "is_polar": true, "nearest_neighbours_Å": {"B–O": 1.36, "Pa–O": 2.11, "Fr–O": 3.28}, "neighbours": {"Fr": "8 O at 3.28 to 3.54 Å [2 more O at 3.94 Å]", "Pa": "6 O (2 at 2.11, 2 at 2.18 and 2 at 2.22 Å) [PaO₆ octahedron, angles 80 to 96°]", "B": "3 O (2 at 1.36 and 1 at 1.40 Å)", "O1": "2 B at 1.40 Å (128° apart) and 2 Fr at 3.42 and 3.46 Å", "O2": "2 Pa at 2.11 Å (180° apart)", "O3": "1 B at 1.36 Å, 1 Pa at 2.22 Å and 2 Fr at 3.28 and 3.42 Å", "O4": "1 B at 1.36 Å, 1 Pa at 2.18 Å and 1 Fr at 3.54 Å"}, "shortest_distances_of_other_pairs_Å": {"Fr–B": 3.8}, "lowest_mixture_of_other_formulas": [{"formula": "FrB3O5", "space_group": "P2_12_12_1", "share_of_atoms": 0.45, "formation_energy_eV_per_atom": -2.575, "structure_is_by_analogy": true}, {"formula": "Pa2O5", "space_group": "R-3m", "share_of_atoms": 0.35, "formation_energy_eV_per_atom": -3.848, "structure_is_from": "our own calculations"}, {"formula": "FrBO2", "space_group": "R-3c", "share_of_atoms": 0.2, "formation_energy_eV_per_atom": -2.377, "structure_is_by_analogy": true}], "energy_above_that_mixture_meV_per_atom": -6}, "notes_on_the_results": {"notes": ["DFT reaches this structure both by itself and after a learned potential has taken the relaxation's first steps. No distortion of lower symmetry was looked for, except any that an order of spins or orbitals brings, so the crystal may be unstable against one.", "Through its 6 O, Pa shares corners with 2 Pa (Pa–O–Pa 180°) and 4 B. Through its 3 O, B shares corners with 2 Pa and 1 B (B–O–B 128°). That count leaves out Fr.", "The formation energy is relative to bcc Fr (a calculated form, as the solid has never been made), tetragonal Pa, α-rhombohedral B and O₂ molecules.", "No moments survive from a start with parallel spins.", "The band gap is indirect, from Γ to the zone-boundary point k = (0, 0.5, 0). The least direct gap lies at Γ. Here k is in the reciprocal axes of the conventional cell."]}, "run_times": {"relaxation_and_ground_state": ["The learned potential PET-MAD, first guess at the structure, which DFT may not use (20 atoms): 10 s on 4 vCPUs (Intel Xeon).", "r²SCAN single point, 4 runs (20 atoms): from 47 s (120 k-points) to 1.9 min (36 k-points, spin-polarised) on 4 vCPUs (Intel Xeon), summing to 4.8 min.", "r²SCAN relaxation (20 atoms, 36 k-points, 9 steps): 92 s on 16 vCPUs (Intel Xeon).", "r²SCAN relaxation (20 atoms, 16 k-points, 8 steps): 98 s on 4 vCPUs (Intel Xeon).", "r²SCAN single point with band energies (20 atoms, 36 k-points, bands at 55 k-points): 17 s on 16 vCPUs (Intel Xeon).", "r²SCAN single point with band energies (20 atoms, 36 k-points, bands at 8 k-points): 67 s on 4 vCPUs (Intel Xeon).", "r²SCAN+SOC single point with band energies, 2 runs (20 atoms, 24 k-points): 61 s (bands at 10 k-points) and 11 min (with a search for the band edges over many further k-points) on 16 vCPUs (Intel Xeon).", "Together these used 4.3 vCPU-hours."]}}